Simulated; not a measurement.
{"film": "CuAl2", "face": "θ-CuAl₂(101)", "precursor": "[CuI]3", "co_reactants": ["AlH3(N(CH3)3)"], "about": "A calculated cycle of thermal atomic layer deposition (ALD), in growth on one face of the film itself, so it says nothing of nucleation on another material. Its values are calculated, and use a measurement only where they say so. The precursor and the process may never have been tried, and volatility wasn't calculated. * marks an adsorbed species, (g) a gas and (s) a solid. Formulas show which atoms are joined, and no multiple bonds.", "caveat": "In rev-vdW-DF2's tests of this slab with Cl, CO and an adatom, a finer k-mesh than the energies' moved an energy of adsorption by up to 0.03 eV (2.5%), a wider cell (where the site was the same) by 0.01 eV (1.1%), and more held layers by 0.11 eV (10.4%), where the percentages are of those energies' mean size. By rev-vdW-DF2's static energies this ending would take up more Al even at the film's Al-poor limit, so a lone fragment here binds to a face that would probably be partly covered. The film is taken to be this form of the crystal, though it may grow in another, or be amorphous.", "series": ["Thermal ALD on θ-CuAl₂(101) with AlH3(N(CH3)3), in which the metal's precursor changes", "Thermal ALD on θ-CuAl₂(101) from [CuI]3, in which the co-reactant changes", "Thermal ALD from [CuI]3 and AlH3(N(CH3)3), in which the film or its face changes"], "conditions": "[CuI]3 at 10 Pa for 2 s, then AlH3(N(CH3)3) at 100 Pa for 10 s, each followed by 5 s in vacuum. Single CuI units are in equilibrium with larger molecules, which are taken to land as such units with no barrier.", "method": {"slab": "The slab was cut from the crystal at rev-vdW-DF2's lattice (a = 6.044, c = 4.870 Å), and is 6.3 Å thick, with its lowest 42% of atoms held and Al and Cu outermost. In rev-vdW-DF2 its surface energy is 20% above that of the lowest face that was tried, (001), at chemical potentials midway between those of the film's equilibria with its two neighbouring solids.", "dft": "Plane-wave PAW DFT in our DFT code. Each adsorbed fragment and each step was calculated alone on a slab about 11 to 14 Å wide. Learned potentials proposed poses and paths, and rev-vdW-DF2 gave the structures and the adsorbates' harmonic vibrations. r²SCAN+rVV10, optB88-vdW and RPBE are single points on those. optB88-vdW is close kin to rev-vdW-DF2, so their agreement shows little. RPBE has no dispersion, and can leave a molecule unbound on those structures, which acts as a false barrier to its landing, so its kinetics means little for bulky precursors.", "network": "The steps were listed by rule: the loss of each ligand, the scissions of small fragments, chosen transfers of H and of ligands, and the ways to volatile products. A step outside that list may be faster. A metal complex or silane that any of our cycles doses is taken only in the pose in which it lands, even where a step makes it on the face. Some have a form that is lower by 0.2 to about 2 eV, so such a step can be far too slow. A larger ligand breaks down only by the one or two routes that a rough search with the learned potential PET-MAD found easiest, and takes H in one order. That choice matters: for one Ru precursor, adding other cycles' carbon fragments cut the growth 7 to 600 times, and the precursor's own deposition thousands of times. The co-reactant by itself runs on all this cycle's steps, which depend on the precursor's ligands, so its own deposit, and whether growth counts as self-limited, can differ greatly between cycles on one face.", "rates": "Harmonic transition-state theory, on the adsorbates' own modes less a saddle's lowest, with those under 50 cm⁻¹ raised to that, and ideal gases with their full entropy. There's no tunnelling, and equivalent paths count once. Diffusion and a molecule's landing in its adsorbed state are assumed to have no barrier. An atom joins or leaves a solid, with no barrier, as a bare adatom. On a flat face a lone one usually lies well above the solid, so the last ligand may leave more easily at a real step or island. A metal atom can also do so with one of the face's O, as at a kink, and in a further run with one halogen. Either can give etching, which may or may not be real. Where DFT's layers of a compound film's own elements, or of Al or Zn, gather into islands, atoms also pass straight between those and the solids, which can speed etching as well as growth, though a step's values are a lone adatom's. Other atoms first have to leave theirs.", "simulation": "Our own mean-field rate equations, with 15 sites a nm² and nothing fitted to measurements, ran from the clean face for up to 100 cycles. Residues can go on building up for thousands, so even a growth that isn't marked as still changing may later fall, or stop. By-products never return, one with a metal, Si or B but no C or H leaves no faster than its vapour pressure in that functional allows (where it isn't also a reactant, and the calculated solids and 100 Pa of O2 can make it up; RPBE's is often many powers of ten above the others', and can give false etching), and the face keeps its structure. In a cycle, residues stay on top and block the face, and a solid that their chemical potentials favour is only noted. The precursor was also run by itself, on the steps that all its cycles on this face share, and once more with its metal's carbides, nitrides, oxides and phosphides free to grow and one atomic layer of the film within reach. Any carbon of its own can also become graphite, with no barrier, in a third such run, and in no other. In those three its own O, and its N except on a nitride, are crowded as its other fragments are. No other solid has a surface of its own, so the model can miss the growth of an oxide that ends a real window. The cycles ended sooner only where they repeated exactly, or were very slow to integrate. Any others are marked as still changing if their deposit varied by over 5% plus 0.005 atoms a nm² in the last 30, unless they swing. A swing's mean can depend on the time steps. The metal and each calculated compound of the film's two elements can grow, with no barrier to nucleation or to mixing, though a bare metal atom reaches a compound only through its pure solid, and one atomic layer of the earlier film can react in each cycle, or in the whole of a reactant's run by itself. Many windows rest on that depth. Bare foreign adatoms that are under 1e-20 a site name no solid, unless the face also holds islands of them, or bare carbon chains.", "crowding": "A fragment's binding weakens as in DFT's layers of it, or of one with the same two or more atoms other than H, and steeply beyond the densest, which a small cell can make too sharp for a large ligand. Any other, and NH3, is raised by the layer's spreading pressure times its van der Waals footprint, and if it's volatile by at most its binding. Any attraction in DFT's layers is left out, unless single atoms gather into islands. A gas with a calculated vapour pressure counts as volatile above 1e-4 Pa, a sharp switch that can itself start or stop the growth. Only this cycle's own layers lend their curves, so another cycle on this face may crowd the same fragment differently. A molecule that may lie on top of the layer takes almost no room, so one that evaporates slowly can pile up past a layer. A metal complex's saddle is raised as its reactants are, and any other by the mean of its two sides. There are no hydrogen bonds between unlike species, so NH3 and H2O are hindered too much. In 5678 of our rev-vdW-DF2 calculations of a fragment or a saddle in a layer of another, made after this rule was chosen, the mean rise was 0.52 eV, and 0.80 eV by this rule, whose mean error was 0.50 eV (77% of the rises' mean size). 40% of those layers were of O, CO, Cl or F, and 75% on pure metals. A full layer can jam, since a step's products need their whole size in it, which can give a false lack of growth. Growth can be very sensitive to those sizes: making one residue 7% smaller cut one cycle's a hundredfold, and giving fragments that differ only in H their own sizes, in place of one, moved some onsets by over 200 K, in several functionals alike. The model also assumes that H crowds only H, that bare metal atoms crowd only each other, that a co-reactant's own O, N, halogen, Si, B, Al or Zn species crowd only each other (but for O beside a halide or oxide precursor), and that all the rest crowd each other. In DFT's layers those groups do crowd each other. The assumption stands in for a real layer's defects and for reactions on top of it, so the groups' amounts can add up to more than a real face holds. One further run has a single group. Where a layer was calculated in two cells, and its lone fragment binds more strongly in the wider one than in the narrower, that gain is left out, as is any smaller repulsion. Once off its Al, the alane's amine is crowded with the precursor's residues, on its own layer's curve, but is raised by at most its binding."}, "checks_against_measurements": ["This model missed our pass mark against published processes (70% of each outcome right, and temperatures within 50 K, better than guessing their median and 75% in order). So did an earlier version, whose cases guided its changes. It ran at its own doses, on flat faces, and is fitted to no case, but wasn't built blind to any. Growth counted, self-limited or not, at any temperature that the paper tried, unless one foreign solid stayed favoured. The figures are rev-vdW-DF2's. Its new cases are too few for a pass. Of 6 processes that grew the metal, it grew it in 3, but all of those are just old cases with one more dose. In 6 that grew an oxide or a nitride, it grew no metal, but nothing else either. For 7 precursors, its temperatures of decomposition were a mean 219 K from the published ones (42% of the absolute temperature; +162 K with its sign), or 120 K (23%; +40 K) if their carbon can become graphite, against 85 K for guessing their median. Many of the published ones are only upper bounds, and one is disputed. On the old cases, which are no test of the changes, it grew the metal in 19 of the 24 that did (RPBE in 4, and rev-vdW-DF2 in 2 if every adsorbate crowds every other), and wrongly in 3 of the 11 that didn't. It was off by 78 K (16%; +58 K) in 18 lowest reported temperatures of growth, against 47 K for guessing, and by 267 K (50%; +255 K) in 8 of decomposition, or 126 K (24%; +37 K) with graphite, against 86 K. Temperatures outside 50 to 650 °C count as those ends, and without graphite 9 of the 15 precursors didn't decompose below 650 °C. Most of the processes that grew the metal burn the ligands of Ru, Rh or Ir, and none confirms the model's growth from a chloride, or of a silicide or an aluminide.", "The model also missed our pass mark on published processes for Co, Cu, Ni, Pt, W and four nitrides, with no silicide or aluminide among them. They were listed beforehand, but the model was then changed after runs on closely related cycles, and a few weren't calculated. In rev-vdW-DF2 it grew the metal in 13 of 15 that did (7 if every adsorbate crowds every other, and 4 in RPBE), though two of those were only a Cu precursor's own decomposition. The count stayed at 13 until more of nitrogen's steps were added, which made it 14, but that came after these results had been seen, so the gain is no test. It grew the metal in just 2 of 12 more that had been set aside as poorer tests. It grew a conducting nitride in 2 of 10 that did, and only from 450 °C. Of 28 that gave an oxide, another nitride or nothing, it wrongly grew the conductor in 11 (4 with that crowding), and nothing in 14. With O₂ or O₃ as the only co-reactant, all 12 processes of Co, Cu, Ni and W really gave oxides, but it gave the metal in 7. It was off by a mean 122 K (23% of the absolute temperature; +89 K with its sign) in 11 lowest reported temperatures of growth, most of all on the nitrides, against 79 K for guessing their median. In 11 temperatures of decomposition, many only bounds and none on Cu or Ni, it was off by 264 K (51%; +264 K), or 135 K (26%; +84 K) with graphite, against 66 K. Those figures count as 650 °C the 2 that didn't grow below that, and the 7 that didn't decompose (1 with graphite).", "Against the tabulated enthalpies of 26 whole reactions of 12 precursors (halides, carbonyls and RuO₄), for each molecule of precursor, the mean absolute error was 1.57 eV (47% of the mean size) in rev-vdW-DF2, 1.59 (47%) in r²SCAN+rVV10, 1.94 (57%) in optB88-vdW and 1.76 (52%) in RPBE. Every one was too far uphill in every method, so the methods' spread doesn't show this error. VASP repeated three of them in all but RPBE, and was a further 0.05 to 0.36 eV uphill (2% to 13% of the error). In rev-vdW-DF2, 93 differences between them of over 0.3 eV (5.1 on average) were 15% off, and 95% had the right sign. So rev-vdW-DF2 missed our pass mark (0.5 eV and 15%). For 3 that burn two precursors' ligands, the mean absolute error was 5.53 eV (8.9% of the mean size) in rev-vdW-DF2, 4.46 (7.1%) in r²SCAN+rVV10, 5.67 (9.1%) in optB88-vdW and 4.88 (7.8%) in RPBE. So rev-vdW-DF2 missed our pass mark (the same).", "Against 15 barriers of small molecules on Ru, Rh, Ir and NiAl, derived from measurements (three are those of functionals that match molecular beams, one of them RPBE), the mean absolute error was 0.41 eV (46% of the mean size) in rev-vdW-DF2, 0.50 (55%) in r²SCAN+rVV10, 0.35 (39%) in optB88-vdW and 0.16 (18%) in RPBE. On average rev-vdW-DF2 put the 7 from the gas 0.56 eV (77%) too low, the 5 splittings on the surface 0.29 eV (31%) too low and the 3 recombinations 0.28 eV (22%) too high. In rev-vdW-DF2, 29 differences between them of over 0.2 eV (0.87 on average) were 58% off, and 86% had the right sign. So rev-vdW-DF2 missed our pass mark (0.2 eV and 25%, with differences under 50% off and 85% right in sign). RPBE met it. Trends between faces are barely tested. No measured case had a halogen, a precursor or a large ligand, or was on Mo or a silicide.", "Against 9 binding energies of H, O and small molecules on Ru, Rh and Ir, derived from measurements, the mean absolute error was 0.33 eV (29% of the mean size) in rev-vdW-DF2, 0.49 (43%) in r²SCAN+rVV10, 0.33 (29%) in optB88-vdW and 0.29 (25%) in RPBE. In rev-vdW-DF2, all of them were too strong. RPBE's error is mostly that of NH₃ and two alkanes, which it binds too weakly or not at all. In rev-vdW-DF2, 7 differences between them of over 0.2 eV (0.61 on average) were 25% off, and 100% had the right sign. So rev-vdW-DF2 missed our pass mark (0.2 eV and 25%, with differences under 50% off and 85% right in sign). Trends between faces are barely tested. No measured case had a halogen, a precursor or a large ligand, or was on Mo or a compound."], "this_network": {"fragments": 64, "steps": {"with a saddle": 98, "with no saddle on their lowest proposed path": 1, "with an estimated top": 3, "dropped, since a fragment of theirs falls apart by itself": 1}, "layers": 15}, "how_steps_are_given": "Each functional's list is the reaction energy and the barrier (electronic, in eV), and log10 of the rate constant per second at 200, 300 and 400 °C. All are for the bare face, and count from reactants that lie apart, so crowding changes them. A rate is the constant times each reactant's coverage, and a landing's is for one site at its dose's pressure. The bonds and the prefactor are rev-vdW-DF2's, and the prefactor goes with the electronic barrier at 300 °C. The lists of fastest steps rank only scissions, chosen transfers and desorption, and not additions or most other reverse steps, which may be faster.", "cycle": {"simulation": "rev-vdW-DF2's at 50 °C", "outcome": "unlimited growth, off the film's composition, with solid CuI favoured; a dose converts or removes nearly all of the main solid within reach, so the amounts may depend on that assumed depth; the co-reactant by itself, from the clean face, goes on depositing its own metal", "its last cycle's balance for each Cu atom, to two figures, without traces but with side reactions, which an endless supply of gas can make huge": "6.8 AlH3(N(CH3)3)(g) + 0.29 [CuI]3(g) → CuAl2(s) + 4.3 Al(s) + 0.047 AlH2I(g) + 0.2 AlHI2(g) + 0.18 AlI3(g) + 6.8 N(CH3)3(g) + 10 H2(g)", "route": "One closed route along that cycle's net flows, for one unit of CuAl2. Others run beside it, so its net reaction needn't be the balance.", "net": {"reaction": "7/3 AlH3(N(CH3)3)(g) + 1/3 [CuI]3(g) → CuAl2(s) + 1/3 AlI3(g) + 7/3 N(CH3)3(g) + 7/2 H2(g)", "electronic energy, and free energy at 200, 300 and 400 °C with each gas at 1 bar, in eV": {"rev-vdW-DF2": [-1.25, -3.31, -3.71, -4.12], "r²SCAN+rVV10": [-1.33, -3.39, -3.78, -4.19], "optB88-vdW": [-0.8, -2.86, -3.26, -3.66], "RPBE": [-1.48, -3.54, -3.94, -4.34]}, "agreement": "The functionals agree on the sign at 300 °C, where they differ by up to 0.68 eV, or 19% of its mean size.", "by_other_methods": {"about": "Enthalpy at 298 K, partly from measurement. The gases and the solid's free atoms are in each method, in Gaussians, with rev-vdW-DF2's vibrations. The atoms condense by their elements' measured enthalpies of sublimation (CRC Handbook, 2000), and a compound forms from its elements in rev-vdW-DF2. It has no spin–orbit coupling, whose lowering of a heavy atom would put deposition further downhill. No rate or simulation uses it. Against the tabulated enthalpies of 12 reductions of gaseous halides and oxides by H₂, the mean absolute error was 0.46 eV (20% of the mean size) in ωB97M-V, 0.55 (23%) in ωB97M(2) and 0.35 (15%) in CCSD(T). So ωB97M-V missed our pass mark (0.5 eV and 15%). On the 26 reactions by which the slabs' methods were checked, the mean absolute error was 0.72 eV (21% of the mean size) in ωB97M-V, 0.85 (25%) in ωB97M(2) and 0.32 (9.4%) in CCSD(T). On the 3 that burn ligands, the mean absolute error was 1.68 eV (2.7% of the mean size) in ωB97M-V, 1.68 (2.7%) in ωB97M(2) and 0.32 (2.1%) in CCSD(T) (on the 1 that gave a value). No scored case had Rh or Ir.", "enthalpy_at_25_°C_eV": {"CCSD(T)": -0.69, "ωB97M-V": -0.72, "ωB97M(2)": -0.52}}}, "doses": [{"dose": "[CuI]3", "sum": "1/5 CuAl2(s) + 1/3 [CuI]3(g) → 1/15 Cu3Al(s) + Cu(s) + 1/3 AlI3(g)", "steps": [{"step": "[CuI]3(g) → 3 CuI*", "times": "1/3", "rev-vdW-DF2": [-4.59, 0.0, 3.5, 3.5, 3.5], "r²SCAN+rVV10": [-5.46, 0.0, 3.5, 3.5, 3.4], "optB88-vdW": [-4.44, 0.0, 3.5, 3.5, 3.4], "RPBE": [-3.01, 0.0, 3.5, 3.5, 3.5]}, {"step": "CuI* → Cu* + I*", "rev-vdW-DF2": [-0.1, 0.03, 11.8, 11.8, 11.9], "r²SCAN+rVV10": [-0.11, 0.05, 11.6, 11.7, 11.8], "optB88-vdW": [-0.11, 0.02, 11.9, 11.9, 12.0], "RPBE": [-0.14, 0.03, 11.8, 11.9, 11.9], "bonds_at_the_saddle": "Cu–I 3.33 Å", "log10_prefactor": 12.1}, {"step": "Cu* → Cu(s)", "reaction_energy_eV": {"rev-vdW-DF2": 0.0, "r²SCAN+rVV10": 0.02, "optB88-vdW": -0.02, "RPBE": 0.13}}, {"step": "CuAl2(s) → CuAl(s) + Al*", "times": "1/5", "reaction_energy_eV": {"rev-vdW-DF2": 0.08, "r²SCAN+rVV10": -0.05, "optB88-vdW": 0.08, "RPBE": 0.08}}, {"step": "9/5 CuAl(s) → 1/5 Cu9Al4(s) + Al*", "times": "1/9", "reaction_energy_eV": {"rev-vdW-DF2": 0.27, "r²SCAN+rVV10": 0.21, "optB88-vdW": 0.3, "RPBE": 0.26}}, {"step": "Cu9Al4(s) → 3 Cu3Al(s) + Al*", "times": "0.02222", "reaction_energy_eV": {"rev-vdW-DF2": 0.5, "r²SCAN+rVV10": 0.5, "optB88-vdW": 0.5, "RPBE": 0.51}}, {"step": "Al* + I* → AlI*", "times": "1/3", "rev-vdW-DF2": [0.2, 0.41, 8.0, 8.8, 9.3], "r²SCAN+rVV10": [0.33, 0.48, 7.2, 8.1, 8.7], "optB88-vdW": [0.16, 0.41, 8.0, 8.8, 9.3], "RPBE": [-0.01, 0.36, 8.5, 9.2, 9.7], "bonds_at_the_saddle": "Al–I 2.83 Å", "log10_prefactor": 12.3}, {"step": "AlI* + I* → AlI2*", "times": "1/3", "rev-vdW-DF2": [0.23, 0.48, 7.4, 8.3, 8.9], "r²SCAN+rVV10": [0.34, 0.53, 6.8, 7.8, 8.5], "optB88-vdW": [0.15, 0.42, 8.0, 8.8, 9.4], "RPBE": [0.32, 0.61, 6.0, 7.1, 7.9], "bonds_at_the_saddle": "Al–I 3.60 Å", "log10_prefactor": 12.5}, {"step": "AlI2* + I* → AlI3*", "times": "1/3", "rev-vdW-DF2": [0.1, 0.11, 11.3, 11.5, 11.6], "r²SCAN+rVV10": [0.15, 0.15, 10.9, 11.2, 11.4], "optB88-vdW": [0.08, 0.08, 11.6, 11.7, 11.9], "RPBE": [0.17, 0.21, 10.2, 10.6, 10.9], "bonds_at_the_saddle": "Al–I 3.05 Å", "log10_prefactor": 12.4}, {"step": "AlI3* → AlI3(g)", "times": "1/3", "rev-vdW-DF2": [1.94, 1.94, -3.1, 0.4, 2.7], "r²SCAN+rVV10": [2.15, 2.15, -5.3, -1.5, 1.1], "optB88-vdW": [1.97, 1.97, -3.4, 0.1, 2.5], "RPBE": [0.91, 0.91, 7.9, 9.4, 10.4], "log10_prefactor": 17.4}]}, {"dose": "AlH3(N(CH3)3)", "sum": "1/15 Cu3Al(s) + Cu(s) + 7/3 AlH3(N(CH3)3)(g) → 6/5 CuAl2(s) + 7/3 N(CH3)3(g) + 7/2 H2(g)", "steps": [{"step": "AlH3(N(CH3)3)(g) → AlH3(N(CH3)3)*", "times": "7/3", "rev-vdW-DF2": [-1.18, 0.0, 4.9, 4.9, 4.9], "r²SCAN+rVV10": [-1.4, 0.0, 4.9, 4.9, 4.9], "optB88-vdW": [-1.16, 0.0, 4.9, 4.9, 4.9], "RPBE": [-0.29, 0.0, 3.1, 2.7, 2.5]}, {"step": "AlH3(N(CH3)3)* → AlH3* + N(CH3)3*", "times": "7/3", "rev-vdW-DF2": [-0.05, 0.65, 7.0, 8.2, 9.0], "r²SCAN+rVV10": [-0.08, 0.8, 5.4, 6.9, 7.9], "optB88-vdW": [-0.05, 0.62, 7.3, 8.4, 9.2], "RPBE": [-0.02, 0.51, 8.5, 9.4, 10.0], "bonds_at_the_saddle": "Al–N 3.19 Å", "log10_prefactor": 13.9}, {"step": "N(CH3)3* → N(CH3)3(g)", "times": "7/3", "rev-vdW-DF2": [1.04, 1.04, 6.4, 8.1, 9.3], "r²SCAN+rVV10": [1.25, 1.25, 4.3, 6.3, 7.8], "optB88-vdW": [1.1, 1.1, 5.8, 7.6, 8.9], "RPBE": [0.23, 0.23, 13.0, 13.1, 13.1], "log10_prefactor": 17.3}, {"step": "AlH3* → AlH2* + H*", "times": "7/3", "rev-vdW-DF2": [-0.09, 0.2, 11.0, 11.4, 11.6], "r²SCAN+rVV10": [-0.24, 0.14, 11.8, 12.0, 12.1], "optB88-vdW": [-0.04, 0.25, 10.6, 11.0, 11.3], "RPBE": [-0.12, 0.23, 10.8, 11.2, 11.4], "bonds_at_the_saddle": "Al–H 2.49 Å", "log10_prefactor": 13.2}, {"step": "AlH2* → AlH* + H*", "times": "7/3", "rev-vdW-DF2": [-0.13, 0.32, 10.1, 10.7, 11.1], "r²SCAN+rVV10": [-0.33, 0.19, 11.5, 11.8, 12.0], "optB88-vdW": [-0.04, 0.4, 9.3, 10.0, 10.4], "RPBE": [-0.23, 0.25, 10.9, 11.3, 11.6], "bonds_at_the_saddle": "Al–H 2.24 Å", "log10_prefactor": 13.5}, {"step": "AlH* → Al* + H*", "times": "7/3", "rev-vdW-DF2": [-0.29, 0.28, 10.0, 10.5, 10.8], "r²SCAN+rVV10": [-0.44, 0.32, 9.6, 10.1, 10.5], "optB88-vdW": [-0.25, 0.29, 9.9, 10.4, 10.7], "RPBE": [-0.23, 0.38, 8.9, 9.6, 10.0], "bonds_at_the_saddle": "Al–H 2.01 Å", "log10_prefactor": 12.9}, {"step": "1/5 Cu3Al(s) + Al* → 3/5 CuAl2(s)", "times": "1/3", "reaction_energy_eV": {"rev-vdW-DF2": -0.17, "r²SCAN+rVV10": -0.07, "optB88-vdW": -0.18, "RPBE": -0.17}}, {"step": "1/2 Cu(s) + Al* → 1/2 CuAl2(s)", "times": "2", "reaction_energy_eV": {"rev-vdW-DF2": -0.27, "r²SCAN+rVV10": -0.19, "optB88-vdW": -0.28, "RPBE": -0.27}}, {"step": "2 H* → H2*", "times": "7/2", "rev-vdW-DF2": [0.45, 1.13, 1.8, 3.9, 5.4], "r²SCAN+rVV10": [0.78, 1.2, 1.1, 3.3, 4.8], "optB88-vdW": [0.41, 1.2, 1.1, 3.3, 4.9], "RPBE": [0.34, 1.17, 1.5, 3.6, 5.1], "bonds_at_the_saddle": "H–H 1.23 Å", "log10_prefactor": 13.9}, {"step": "H2* → H2(g)", "times": "7/2", "rev-vdW-DF2": [0.04, 0.04, 11.5, 11.4, 11.4], "r²SCAN+rVV10": [0.04, 0.04, 11.6, 11.5, 11.4], "optB88-vdW": [0.06, 0.06, 11.4, 11.3, 11.3], "RPBE": [-0.01, 0.0, 12.1, 11.9, 11.7], "log10_prefactor": 11.8}]}]}, "competing_reactions": {"fastest_steps_of_each_reactant_and_ligand": {"CuI*": [{"step": "CuI* → Cu* + I*", "values": "as above"}, {"step": "AlH2* + CuI* → AlH2I* + Cu*", "rev-vdW-DF2": [0.02, 0.24, 9.5, 10.0, 10.3], "r²SCAN+rVV10": [0.1, 0.41, 7.7, 8.4, 9.0], "optB88-vdW": [-0.02, 0.2, 9.9, 10.3, 10.5], "RPBE": [-0.14, 0.19, 10.0, 10.4, 10.6], "bonds_at_the_saddle": "Cu–I 3.21 Å, Al–I 2.86 Å", "log10_prefactor": 12.1}, {"step": "AlH3* + CuI* → AlH3I* + Cu*", "note": "In DFT further bonds parted beyond its top.", "rev-vdW-DF2": [0.22, 0.29, 9.3, 9.9, 10.2], "r²SCAN+rVV10": [0.21, 0.23, 10.0, 10.4, 10.7], "optB88-vdW": [0.23, 0.29, 9.3, 9.9, 10.2], "RPBE": [0.19, 0.32, 9.0, 9.6, 10.0], "bonds_at_the_saddle": "Cu–I 3.38 Å, Al–I 4.53 Å", "log10_prefactor": 12.4}, {"step": "CuI* → CuI(g)", "rev-vdW-DF2": [3.29, 3.29, -18.4, -12.5, -8.3], "r²SCAN+rVV10": [3.84, 3.84, -24.3, -17.3, -12.5], "optB88-vdW": [3.23, 3.23, -17.8, -12.0, -7.9], "RPBE": [2.54, 2.54, -10.5, -5.9, -2.8], "log10_prefactor": 16.4}], "AlH3(N(CH3)3)*": [{"step": "AlH3(N(CH3)3)* → AlH2(N(CH3)3)* + H*", "rev-vdW-DF2": [-0.29, 0.22, 11.0, 11.4, 11.6], "r²SCAN+rVV10": [-0.42, 0.15, 11.8, 12.0, 12.1], "optB88-vdW": [-0.21, 0.27, 10.5, 10.9, 11.2], "RPBE": [-0.44, 0.21, 11.1, 11.4, 11.7], "bonds_at_the_saddle": "Al–H 2.06 Å", "log10_prefactor": 13.3}, {"step": "AlH3(N(CH3)3)* → AlH3* + N(CH3)3*", "values": "as above"}, {"step": "AlH3(N(CH3)3)* → AlH3(N(CH3)3)(g)", "rev-vdW-DF2": [1.18, 1.18, 5.3, 7.4, 8.8], "r²SCAN+rVV10": [1.4, 1.4, 3.0, 5.5, 7.2], "optB88-vdW": [1.16, 1.16, 5.6, 7.6, 9.0], "RPBE": [0.29, 0.29, 13.0, 13.1, 13.1], "log10_prefactor": 17.8}], "N(CH3)3*": [{"step": "N(CH3)3* → N(CH3)3(g)", "values": "as above"}, {"step": "N(CH3)3* → CH3N(CH2)CH3* + H*", "rev-vdW-DF2": [0.36, 1.56, -2.4, 0.2, 2.1], "r²SCAN+rVV10": [0.23, 1.48, -1.5, 0.9, 2.7], "optB88-vdW": [0.37, 1.65, -3.4, -0.6, 1.4], "RPBE": [0.53, 1.73, -4.2, -1.2, 0.8], "bonds_at_the_saddle": "C–H 1.67 Å", "log10_prefactor": 13.9}]}, "the_precursor_alone": {"about": "One dose and purge of the precursor on the clean face at 400 °C, in rev-vdW-DF2's simulation.", "gases_given_off_less_taken_up_per_nm2": {"I2(g)": 77000, "[CuI]3(g)": -51000, "[CuI]4(g)": -210, "I(g)": 13, "AlI3(g)": 10, "[CuI]2(g)": -0.29, "CuI(g)": -0.16}, "left_on_each_nm2": {"Cu*": 6.5, "I*": 5.3, "CuI*": 0.45}, "doubt": "For its gases to leave at 400 °C, the model's crowding has to weaken their binding: I2's by at least 1.2 eV. On a real face they may stay, or react in another way.", "one_of_its_routes": "[CuI]3(g) → 3 Cu(s) + 3/2 I2(g)", "steps": [{"step": "[CuI]3(g) → 3 CuI*", "values": "as above"}, {"step": "CuI* → Cu* + I*", "times": "3", "values": "as above"}, {"step": "2 I* → I2(g)", "times": "3/2", "note": "No minimum was found for I2*, whose pieces stand for it.", "rev-vdW-DF2": [3.49, 3.49, -20.9, -14.6, -10.2], "r²SCAN+rVV10": [3.94, 3.94, -25.8, -18.6, -13.6], "optB88-vdW": [3.51, 3.51, -21.2, -14.9, -10.4], "RPBE": [2.81, 2.81, -13.7, -8.7, -5.1], "log10_prefactor": 16.0}, {"step": "Cu* → Cu(s)", "times": "3", "values": "as above"}]}, "by_thermodynamics": {"about": "Each reactant's most favourable overall reaction by itself or with the film, whatever its rate, among the calculated solids and this network's gases, by rev-vdW-DF2's free energy at 300 °C.", "[CuI]3": {"reaction": "4 CuAl2(s) + [CuI]3(g) → AlI3(s) + 7 CuAl(s)", "electronic energy, and free energy at 200, 300 and 400 °C with each gas at 1 bar, in eV": {"rev-vdW-DF2": [-4.59, -3.45, -3.22, -3.0], "r²SCAN+rVV10": [-5.38, -4.24, -4.02, -3.8], "optB88-vdW": [-4.88, -3.74, -3.52, -3.29], "RPBE": [-2.66, -1.52, -1.29, -1.07]}, "agreement": "The functionals agree on the sign at 300 °C, where they differ by up to 2.73 eV, or 91% of its mean size."}, "AlH3(N(CH3)3)": {"reaction": "4 CuAl2(s) + AlH3(N(CH3)3)(g) → Al4C3(s) + 4 CuAl(s) + AlN(s) + 6 H2(g)", "electronic energy, and free energy at 200, 300 and 400 °C with each gas at 1 bar, in eV": {"rev-vdW-DF2": [-2.93, -6.32, -6.81, -7.31], "r²SCAN+rVV10": [-3.4, -6.79, -7.28, -7.78], "optB88-vdW": [-3.58, -6.97, -7.46, -7.96], "RPBE": [-1.53, -4.92, -5.4, -5.91]}, "agreement": "The functionals agree on the sign at 300 °C, where they differ by up to 2.06 eV, or 31% of its mean size."}}, "decomposition_in_the_gas": {"method": "Single points in Gaussian bases in our DFT code, on PBE0-D3(BJ) structures, for the single steps that a search with the learned potential OrbMol-v2 found likeliest. Saddles have transition-state theory's rates, and bonds that break without one a ceiling, from rejoining at every collision. The rates are for 10 Pa of the vapour in 100 Pa of N2, and are forward ones alone, so less is lost where the products rejoin. Surfaces, chains and routes of several steps aren't counted, and can be far faster. Against 5 measured rates of silanes' and aluminium alkyls' eliminations at high pressure, the rates were off by a mean factor of 18.1 in ωB97M-V, 19.8 in PBE0-D3(BJ) and 86.0 in r²SCAN-D4. As free-energy barriers, in ωB97M-V, 8 differences between them of over 0.2 eV (0.68 on average) were 29% off, and 100% had the right sign. So ωB97M-V missed our pass mark (tenfold, with differences under 50% off and 85% right in sign). No transition metal's rate was checked, nor the slowing at low pressure. These rates aren't in the simulation.", "[CuI]3": {"fastest_at_400_°C": "CuI → Cu + I", "doubts": ["These are the rates of the route through single CuI alone, and neither the vapour's rate nor a ceiling on it: at 300 °C it's mostly oligomers, which may decompose far faster by themselves."], "log10 of the calculated channels' forward rate per second at 200, 300 and 400 °C": {"ωB97M-V": [-33.1, -24.8, -18.9], "PBE0-D3(BJ)": [-33.4, -25.0, -19.1], "r²SCAN-D4": [-36.4, -27.5, -21.3], "ωB97M(2)": [-36.5, -27.6, -21.3]}, "notes_on_the_results": {"doubts": ["The splitting of Cu2I2 or Cu3I3 or Cu4I4 isn't counted as decomposition. In ωB97M-V, under 0.1% of the formula units in 10 Pa are single CuI at 100 °C, and under 0.1% at 400 °C. The total lacks their reactions with each other, and the oligomers' own channels."]}}, "AlH3(N(CH3)3)": {"fastest_at_400_°C": "AlH3(N(CH3)3) → AlH3 + N(CH3)3", "log10 of a ceiling on the calculated channels' forward rate per second at 200, 300 and 400 °C": {"ωB97M-V": [2.3, 4.2, 5.3], "PBE0-D3(BJ)": [2.3, 4.2, 5.3], "r²SCAN-D4": [2.0, 4.1, 5.2], "ωB97M(2)": [2.2, 4.2, 5.3], "CCSD(T)": [2.1, 4.1, 5.3]}}}}, "simulated_growth": {"about": "Simulated every 25 °C. Growth is the metal's atoms a nm² in the last cycle, and counts from 0.15. It's unlimited, as in chemical vapour deposition, if it's over 30 or if a dose of the precursor by itself still deposits over a quarter as much after 200 to 1,900 s of it, on the shared steps, which lack any traps or routes that this cycle's add. That deposit may then still be changing, by tenfold or more. What one reactant deposits otherwise is named at about that share, and etching is a net loss of the metal. Such rates assume an endless supply of gas. Self-limited growth needn't be saturated, since the cycle may clear the residues that stop a reactant by itself. A window is where growth is self-limited, the metal's share of the deposit is within 9 at.% of the film's, the precursor doesn't go on depositing with its residues, and no foreign solid is named. One is named only if it's favoured at the end of every dose (in unlimited growth, of the precursor's), among the elements and the incomplete set of compounds, nearly all binary, that were calculated. The face also has to hold over one atom a nm² of each of its foreign elements, even if only in whole ligands, so a solid may be favoured within a window too. Of several, the one that gains most for each of its atoms is named, though another may be more stable. Wherever growth passed those tests as self-limited, up to five cycles were also run with the precursor's dose 100 times as long, and likewise with that of any co-reactant with Al or Zn. The precursor's part of a deposit is its metal, and that co-reactant's is all the rest. Unless that part was then under 4.5 atoms a nm², or under 7.5 times the usual growth, whole runs followed with the dose 10 and 100 times as long, and one that swings gives its mean. A rise from one length to the next is steep if each usual dose's length adds over 0.15 atoms a nm², and over a quarter of the usual growth. Growth doesn't count as self-limited where that part passes 45 atoms a nm² (80 for the precursor on a metal, with a co-reactant of Si or B, or with one of Al or Zn where the precursor alone deposits under 0.15) with or after a steep rise, even if it then levels off. Where the hundredfold dose gave under 45, but over 13.5 and over 22.5 times the usual growth, a dose 1,000 times as long was run too, which counts only if its own rise is steep. All those runs start from the clean face, which a longer dose can poison sooner, so a rise can be missed. The amounts are given up to 400 °C, and not for the further runs. All four functionals put every checked deposition from a halide, a carbonyl or RuO4 too far uphill, by about half of its enthalpy's mean size, so a lack of growth, or etching, may be false even where they agree.", "doubt": "For this halide the functionals may err downhill. rev-vdW-DF2's enthalpy of 1/4 [CuI]4(g) → Cu(s) + 1/2 I2(g) at 25 °C is 0.16 eV, 62% under ωB97M-V's 0.42 (which uses the metal's measured sublimation), and optB88-vdW's is near it. So their growth, above all by the precursor alone, may be false or begin too cold. Any metal from the precursor by itself grows at this compound face's rates, though it would soon cover the face, so such growth may be false. No calculated solid limits how fast AlHI2 can leave, so that volatility is assumed. AlI3 leaves as fast as its vapour pressure in the model allows at 50 °C in r²SCAN+rVV10; 50 to 100 °C in optB88-vdW. That rate is an upper bound, and the pressure can be several powers of ten off, so any etching, onset or end of growth there is unsure. In rev-vdW-DF2 CuI's dose is over 10,000 times its vapour pressure at 50 to 175 °C, so it would probably just condense there. The model doesn't let it, so any growth there may be false. In rev-vdW-DF2 at 50 to 175 °C a dose converts or removes nearly all of the main solid in the one layer within reach, so with a deeper reach it might go on. Near or below the simulated amounts of Cu* and I*, DFT's layers rebuild the face or react, so their saturation is unsure, and a real face may go on reacting.", "rev-vdW-DF2": {"outcomes": {"50 to 175 °C": "unlimited growth, off the film's composition, with solid CuI favoured; a dose converts or removes nearly all of the main solid within reach, so the amounts may depend on that assumed depth; the co-reactant by itself, from the clean face, goes on depositing its own metal", "200 to 650 °C": "unlimited growth, off the film's composition; the co-reactant by itself, from the clean face, goes on depositing its own metal"}, "°C": [100, 150, 200, 250, 300, 350, 400], "Cu in a cycle": [97, 290, 2000, 11000, 44000, 130000, 150000], "Al in a cycle": [9300, 130000, 910000, 3600000, 8500000, 11000000, 11000000], "Cu from the precursor alone": [14, 210, 1900, 11000, 44000, 130000, 150000], "atoms from AlH3(N(CH3)3) alone, in one dose after a long exposure of the clean face": [9600, 130000, 910000, 3600000, 8500000, 11000000, 11000000]}, "r²SCAN+rVV10": {"outcomes": {"50 °C": "unlimited growth, with solid CuI favoured; a dose converts or removes nearly all of the main solid within reach, so the amounts may depend on that assumed depth; the co-reactant by itself, from the clean face, goes on depositing its own metal", "75 to 125 °C": "unlimited growth, off the film's composition, with solid CuI favoured; a dose converts or removes nearly all of the main solid within reach, so the amounts may depend on that assumed depth; the co-reactant by itself, from the clean face, goes on depositing its own metal", "150 to 200 °C": "unlimited growth, off the film's composition, with solid CuI favoured; the co-reactant by itself, from the clean face, goes on depositing its own metal", "225 to 650 °C": "unlimited growth, off the film's composition; the co-reactant by itself, from the clean face, goes on depositing its own metal"}, "°C": [100, 150, 200, 250, 300, 350, 400], "Cu in a cycle": [140, 1000, 7400, 37000, 140000, 240000, 240000], "Al in a cycle": [5200, 110000, 1200000, 8000000, 12000000, 11000000, 11000000], "Cu from the precursor alone": [68, 920, 7300, 37000, 140000, 240000, 240000], "atoms from AlH3(N(CH3)3) alone, in one dose after a long exposure of the clean face": [5300, 110000, 1200000, 8000000, 12000000, 11000000, 11000000]}, "optB88-vdW": {"outcomes": {"50 °C": "unlimited growth, off the film's composition, with solid CuI favoured; a dose converts or removes nearly all of the main solid within reach, so the amounts may depend on that assumed depth", "75 °C": "unlimited growth, with solid CuI favoured; a dose converts or removes nearly all of the main solid within reach, so the amounts may depend on that assumed depth; the co-reactant by itself, from the clean face, goes on depositing its own metal", "100 to 200 °C": "unlimited growth, off the film's composition, with solid CuI favoured; a dose converts or removes nearly all of the main solid within reach, so the amounts may depend on that assumed depth; the co-reactant by itself, from the clean face, goes on depositing its own metal", "225 to 650 °C": "unlimited growth, off the film's composition; the co-reactant by itself, from the clean face, goes on depositing its own metal"}, "°C": [100, 150, 200, 250, 300, 350, 400], "Cu in a cycle": [81, 120, 520, 2900, 13000, 41000, 78000], "Al in a cycle": [390, 6600, 68000, 340000, 1200000, 2900000, 5900000], "Cu from the precursor alone": [1.9, 39, 430, 2800, 13000, 41000, 78000], "atoms from AlH3(N(CH3)3) alone, in one dose after a long exposure of the clean face": [310, 6500, 67000, 340000, 1200000, 2900000, 5800000]}, "RPBE": {"outcomes": {"50 °C": "growth, off the film's composition; a dose converts or removes nearly all of the main solid within reach, so the amounts may depend on that assumed depth; the deposit rises steeply with a longer dose of AlH3(N(CH3)3), to several layers", "75 °C": "growth, off the film's composition; a dose converts or removes nearly all of the main solid within reach, so the amounts may depend on that assumed depth; the co-reactant by itself, from the clean face, goes on depositing its own metal", "100 °C": "unlimited growth; a dose converts or removes nearly all of the main solid within reach, so the amounts may depend on that assumed depth; the co-reactant by itself, from the clean face, goes on depositing its own metal", "125 to 575 °C": "unlimited growth, off the film's composition; a dose converts or removes nearly all of the main solid within reach, so the amounts may depend on that assumed depth; the co-reactant by itself, from the clean face, goes on depositing its own metal", "600 to 650 °C": "unlimited growth; the co-reactant by itself, from the clean face, goes on depositing its own metal"}, "°C": [100, 150, 200, 250, 300, 350, 400], "Cu in a cycle": [61, 83, 86, 86, 87, 91, 100], "Al in a cycle": [120, 800, 2000, 2000, 1800, 1700, 1600], "Cu from the precursor alone": [0, 0.0066, 0.061, 0.38, 1.6, 5.8, 17], "atoms from AlH3(N(CH3)3) alone, in one dose after a long exposure of the clean face": [75, 740, 2000, 2000, 1800, 1700, 1600], "atoms a nm² in a cycle with longer doses of AlH3(N(CH3)3)": {"50 °C": {"times as long": [1, 10, 100], "Cu": [8.9, 30, 45], "Al": [5.3, 39, 210]}}}, "rev-vdW-DF2, if every adsorbate crowds every other": {"50 °C": "growth, off the film's composition; a dose converts or removes nearly all of the main solid within reach, so the amounts may depend on that assumed depth; the co-reactant by itself, from the clean face, goes on depositing its own metal", "75 °C": "unlimited growth, off the film's composition; a dose converts or removes nearly all of the main solid within reach, so the amounts may depend on that assumed depth; the co-reactant by itself, from the clean face, goes on depositing its own metal", "100 to 150 °C": "unlimited growth, off the film's composition, with solid CuI favoured; a dose converts or removes nearly all of the main solid within reach, so the amounts may depend on that assumed depth; the co-reactant by itself, from the clean face, goes on depositing its own metal", "175 °C": "unlimited growth, off the film's composition, with solid CuI favoured; the co-reactant by itself, from the clean face, goes on depositing its own metal", "200 to 525 °C": "unlimited growth, off the film's composition; the co-reactant by itself, from the clean face, goes on depositing its own metal", "550 to 575 °C": "unlimited growth; the co-reactant by itself, from the clean face, goes on depositing its own metal", "600 to 650 °C": "unlimited growth, off the film's composition; the co-reactant by itself, from the clean face, goes on depositing its own metal"}, "rev-vdW-DF2, if a metal atom can join or leave the film with one halogen, as at a kink": {"50 to 175 °C": "unlimited growth, off the film's composition, with solid CuI favoured; a dose converts or removes nearly all of the main solid within reach, so the amounts may depend on that assumed depth; the co-reactant by itself, from the clean face, goes on depositing its own metal", "200 to 650 °C": "unlimited growth, off the film's composition; the co-reactant by itself, from the clean face, goes on depositing its own metal"}}, "one_simulated_cycle": {"about": "Cycle 8 of rev-vdW-DF2's simulation at 50 °C, on each nm². Only the largest amounts are given.", "doses": [{"dose": "[CuI]3", "gases_given_off_less_taken_up": {"[CuI]3(g)": -14, "AlI3(g)": 8.4, "AlHI2(g)": 7.7, "H2(g)": 2.8, "[CuI]4(g)": -1.5, "I2(g)": 0.06}, "left_after_its_purge": {"Cu*": 6.5, "I*": 6.4, "H*": 4.3, "AlI3*": 2.5}, "change_in_solids": {"Cu3Al(s)": 12, "Al(s)": -8.9, "Cu(s)": 8.6, "CuAl2(s)": -2.0, "Cu9Al4(s)": 0.021}}, {"dose": "AlH3(N(CH3)3)", "gases_given_off_less_taken_up": {"H2(g)": 490, "AlH3(N(CH3)3)(g)": -340, "N(CH3)3(g)": 340, "AlH2I(g)": 2.3, "AlHI2(g)": 2.1, "AlI3(g)": 0.76, "AlH3(g)": 0.54}, "left_after_its_purge": {"Al*": 13, "H*": 5.2, "I*": 4.3, "AlH3*": 3.5, "AlH2*": 0.61, "AlI*": 0.24}, "change_in_solids": {"Al(s)": 220, "CuAl2(s)": 51, "Cu3Al(s)": -12, "Cu(s)": -8.6, "Cu2Al3(s)": 0.024}}]}, "simulated_window_up_to_400_°C": {"rev-vdW-DF2": "none", "r²SCAN+rVV10": "none", "optB88-vdW": "none", "RPBE": "none", "agreement": "No functional has one.", "rev-vdW-DF2, if every adsorbate crowds every other": "none", "rev-vdW-DF2, if a metal atom can join or leave the film with one halogen, as at a kink": "none"}}